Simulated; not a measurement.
{"material": "amorphous Ge₃₀Te₃₆Se₃₄", "nominal_atomic_percent": {"Ge": 30.0, "Se": 34.0, "Te": 36.0}, "how_its_cells_were_made": "A learned potential (a NEP) cooled 6 melts of about 100 atoms (starting temperature 1200 K) at 0.7 K/ps, under 0.3 GPa, and another, PET-MAD, annealed them. VASP, in r²SCAN+rVV10 without spin, then relaxed each glass's atoms and volume at 0 K. The melts were cooled under a load, which was chosen to bring six trial glasses near their measured densities. So fast a quench leaves more disorder than a real glass has, and the composition may really crystallise or unmix.", "cell": "Number 4 of 6. One cell's values scatter about the glass's.", "atoms_in_the_cell": {"Ge": 30, "Se": 34, "Te": 36}, "structure": {"method": "A learned potential's quench, last relaxed in r²SCAN+rVV10 by our DFT code.", "cubic_cell_side_angstrom": 14.755, "positions_angstrom": {"Ge": [[6.66, 12.6, 14.43], [14.15, 0.33, 5.22], [13.58, 0.98, 10.56], [1.95, 3.9, 9.14], [4.63, 7.8, 2.73], [1.17, 7.18, 7.54], [9.53, 0.51, 8.99], [9.98, 2.9, 0.4], [13.16, 2.19, 2.2], [9.21, 12.24, 2.79], [3.55, 4.84, 11.72], [6.12, 4.36, 2.58], [6.24, 1.75, 4.91], [4.19, 9.1, 6.15], [0.39, 9.3, 10.43], [12.4, 14.18, 8.88], [1.9, 5.75, 1.91], [3.09, 2.51, 12.98], [9.4, 6.27, 9.51], [13.25, 8.31, 14.02], [7.62, 3.26, 7.79], [0.38, 0.63, 12.47], [10.35, 1.59, 11.25], [7.49, 8.27, 7.41], [9.06, 5.46, 13.0], [14.28, 11.64, 13.01], [13.18, 5.86, 2.74], [11.34, 10.15, 1.77], [5.52, 6.33, 14.43], [9.95, 12.63, 12.18]], "Se": [[11.99, 3.88, 3.39], [12.3, 2.27, 14.74], [11.62, 7.33, 3.66], [6.52, 7.71, 1.32], [12.6, 0.22, 3.4], [13.84, 7.73, 11.75], [8.89, 2.97, 12.88], [1.37, 11.13, 11.56], [13.6, 7.52, 7.71], [5.95, 3.72, 6.18], [12.35, 2.94, 11.14], [0.72, 2.65, 13.71], [1.43, 4.85, 7.06], [10.84, 14.67, 12.99], [4.25, 3.81, 9.55], [1.15, 4.87, 11.1], [8.42, 8.43, 9.57], [10.73, 6.32, 7.55], [8.56, 11.37, 13.7], [14.55, 13.01, 8.7], [10.97, 8.79, 14.57], [5.54, 9.42, 4.21], [2.23, 8.1, 9.5], [4.98, 2.16, 3.0], [9.23, 9.86, 2.89], [5.46, 4.06, 0.21], [0.44, 5.83, 3.91], [14.43, 10.16, 0.12], [10.76, 6.14, 11.48], [7.67, 10.52, 6.61], [4.08, 5.67, 3.6], [5.24, 7.42, 7.49], [7.49, 4.83, 9.6], [11.15, 12.52, 1.42]], "Te": [[6.89, 1.3, 9.45], [4.67, 14.69, 5.88], [4.52, 11.27, 13.84], [5.21, 12.33, 11.34], [9.57, 13.3, 5.19], [8.73, 12.54, 9.89], [14.66, 12.61, 5.88], [11.13, 11.17, 8.7], [3.14, 7.07, 13.7], [2.53, 8.63, 1.4], [13.22, 9.5, 3.46], [3.98, 11.29, 7.6], [6.75, 12.97, 2.28], [12.03, 11.05, 11.72], [5.23, 10.06, 9.78], [2.78, 11.26, 3.34], [9.8, 5.49, 0.74], [1.04, 2.12, 1.93], [13.95, 5.98, 0.19], [6.33, 0.24, 13.34], [0.09, 13.71, 14.42], [13.94, 10.11, 8.16], [1.46, 1.77, 4.68], [6.03, 13.68, 8.06], [8.42, 1.0, 1.43], [1.82, 8.53, 5.37], [0.2, 12.15, 3.0], [0.99, 1.41, 8.89], [6.97, 6.86, 12.37], [8.71, 6.43, 6.02], [9.95, 2.64, 7.04], [13.1, 1.6, 7.25], [3.91, 0.57, 14.65], [8.91, 1.4, 4.19], [2.69, 0.49, 11.15], [10.18, 10.48, 6.09]]}}, "density": {"method": "The volume that VASP's r²SCAN+rVV10 gave after the learned potential's quench.", "known_error": "It was about 4% under the measured density in 32 chalcogenide glasses and films.", "g_per_cm3": 4.89}, "thermal_conductivity": {"method": "Calculated by the harmonic theory of Allen and Feldman, in r²SCAN+rVV10 without spin, by our plane-wave PAW DFT code. That relaxed the cell's atoms again at its volume, to 0.003 eV/Å, and found its force constants by perturbation theory, at 300 eV and Γ. They were interpolated to 4×4×4 wavevectors, with the long-ranged forces of the Born charges. A mode's diffusivity sums its couplings to the others by the heat flux, and we gave that sum's delta function a Gaussian's standard deviation of 0.34 meV, which is four spacings of the lower half of the modes. The modes have Bose–Einstein statistics, and the structure is frozen at every temperature. Anharmonicity, the long free paths of sound waves, any electrons' heat and a film's interfaces are left out.", "known_error": "It usually reads low, and it failed its check on changes. For about 35 chalcogenide glasses and films at room temperature, it gave a median of about 0.75 of the measured value, and 0.6 to 1.15 for eight in ten. Most bulk selenides read about 0.7, as did Ge₂Sb₂Te₅, the best-measured film, while one laboratory's films and two Te-rich glasses mostly read high. It followed the changes among bulk Ge–Ga–Se glasses, but among like tellurides it did worse than assuming none. Other temperatures are unchecked, and many such glasses soften or crystallise below 600 K.", "at_300_k_w_per_m_k": 0.137, "along_x_y_and_z_at_300_k_w_per_m_k": [0.112, 0.145, 0.155], "by_temperature_w_per_m_k": {"100 K": 0.126, "150 K": 0.133, "200 K": 0.135, "250 K": 0.136, "300 K": 0.137, "400 K": 0.138, "500 K": 0.138, "600 K": 0.138}}, "dielectric_response": {"method": "Perturbation theory in r²SCAN+rVV10 by our DFT code, on one shifted k-point, with the ions' part from the harmonic modes at Γ. One soft mode can dominate that part in a cell.", "known_error": "These weren't checked against measurements, and defect levels in a quenched cell's gap can inflate them. In 99 chalcogenide cells the electronic constant was a median 6% above that of a method in VASP, and the static one 9%. In this cell, the program warned that the k-points may be too few for this response.", "electronic_dielectric_constant": 12.0, "static_dielectric_constant": 22.5, "mean_born_charges_e": {"Ge": 2.33, "Se": -1.72, "Te": -0.31}}, "run_times": ["r²SCAN+rVV10 relaxation, perturbation theory with a field and Allen–Feldman sums in our DFT code (100 atoms): 1,267 s on 16 vCPUs (AMD EPYC)."]}